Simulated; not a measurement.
{"formula": "La3Ir2Ga3", "space_group": "C2/m", "property": "relaxed structure and formation energy", "method": {"name": "r²SCAN", "program": "our DFT code", "known_error": "On alloys and other crystals with few anions or none in our tests, it missed measured formation enthalpies by 0.05 eV per atom and volumes by 1.5% on average. Its competing phases and elements may have used any of our builds. Put on one zero, their energies agreed within 0.13 meV per atom in nine of ten, but about one magnetic run in fifty ended in another state."}, "notes": ["The values with spin–orbit coupling rest on a further run, with no atom moved. All the others leave it out. In our tests on six compounds, our DFT code and VASP differed by 0.01 eV per atom on average in the coupling's effect on the formation energy.", "The hull is built from a list of measured and predicted phases of these elements, in the same method. Most of those were relaxed by a learned potential and then loosely by DFT, which in a few left the potential's cell as it was.", "In our tests the cohesive energies of 22 transition metals missed by 0.4 eV per atom on average, and a compound carries its elements' errors in proportion.", "The states at the Fermi level are averaged over about 0.1 eV.", "A label such as La1 counts that element's sites, in the structure's order.", "The formation energy is relative to double hcp La, fcc Ir and α-Ga."], "values": {"formation_energy_eV_per_atom": -0.767, "energy_above_hull_meV_per_atom": 73, "cohesive_energy_eV_per_atom": 5.09, "band_gap_eV": 0.0, "states_at_fermi_level_per_eV_per_atom": 0.41, "unenhanced_sommerfeld_coefficient_mJ_per_K2_per_mol_of_atoms": 0.97, "density_g_per_cm3": 8.74, "volume_Å3_per_atom": 24.0, "magnetic_order": "none", "formation_energy_with_spin_orbit_eV_per_atom": -0.757, "band_gap_with_spin_orbit_eV": 0.0, "states_at_fermi_level_with_spin_orbit_per_eV_per_atom": 0.41, "dimensions_of_bonding": 3, "is_polar": false, "nearest_neighbours_Å": {"Ir–Ga": 2.49, "La–Ir": 2.74, "La–Ga": 3.22, "Ga–Ga": 3.41}, "neighbours": {"La1": "8 Ga (4 at 3.22 and 4 at 3.49 Å), 2 Ir at 3.35 Å and 4 La (2 at 3.61 and 2 at 3.79 Å)", "La2": "4 Ir (1 at 2.74, 1 at 2.79 and 2 at 3.35 Å, the nearest two 148° apart), 7 Ga at 3.41 to 3.51 Å and 4 La (1 at 3.61, 1 at 3.79 and 2 at 3.88 Å)", "Ir": "3 Ga (2 at 2.49 and 1 at 2.70 Å), 5 La (1 at 2.74, 1 at 2.79 and 3 at 3.35 Å) and 2 Ir at 2.91 Å", "Ga1": "2 Ga at 3.41 Å and 8 La (4 at 3.42 and 4 at 3.49 Å)", "Ga2": "3 Ir (2 at 2.49 and 1 at 2.70 Å), 7 La at 3.22 to 3.51 Å and 1 Ga at 3.41 Å"}, "lowest_mixture_of_other_formulas": [{"formula": "La2Ir2Ga", "space_group": "C2/c", "share_of_atoms": 0.625, "formation_energy_eV_per_atom": -0.852, "structure_is_from": "Alexandria"}, {"formula": "LaGa2", "space_group": "P6/mmm", "share_of_atoms": 0.375, "formation_energy_eV_per_atom": -0.819, "structure_is_from": "the Materials Project"}], "energy_above_that_mixture_meV_per_atom": 73}, "structure": {"cell": {"a": 16.337, "b": 4.509, "c": 5.317, "beta": 101.31}, "sites": [["La", "2a", 0, 0, 0], ["La", "4i", 0.1607, 0, 0.5727], ["Ir", "4i", 0.209, 0, 0.0969], ["Ga", "2d", 0, 0.5, 0.5], ["Ga", "4i", 0.3563, 0, 0.9411]], "relaxed_in": "r²SCAN", "before_relaxation": {"source": "a calculated one from the Alexandria database", "space_group": "C2/m", "cell": {"a": 16.321, "b": 4.525, "c": 5.344, "beta": 101.1}, "sites": [["La", "2a", 0, 0, 0], ["La", "4i", 0.1613, 0, 0.5772], ["Ir", "4i", 0.2103, 0, 0.1021], ["Ga", "2d", 0, 0.5, 0.5], ["Ga", "4i", 0.3587, 0, 0.9333]]}}, "notes_on_the_results": {"notes": ["DFT reaches this structure both by itself and after a learned potential has taken the relaxation's first steps. No distortion of lower symmetry was looked for, except any that an order of spins or orbitals brings, so the crystal may be unstable against one.", "Another structure of this formula, one from Alexandria in space group Cmcm, lies 38 meV per atom below the crystal. That structure has a formation energy of −0.805 eV per atom and 23.0 Å³ per atom, and is listed with 16 atoms in its primitive cell. On its own mesh of k-points, that structure's gap is zero in r²SCAN.", "No lower state came from starting with parallel spins."]}, "run_times": {"relaxation_and_ground_state": ["The learned potential PET-MAD, first guess at the structure, which DFT may not use (8 atoms): 19 s on 4 vCPUs (Intel Xeon).", "Our DFT code, r²SCAN single point, 3 runs (8 atoms): from 21 s to 31 s (both of those: 60 k-points, spin-polarised) on 4 vCPUs (Intel Xeon), summing to 76 s.", "Our DFT code, r²SCAN single point, 3 runs (8 atoms): from 5 s to 12 s (both of those: 196 k-points, spin-polarised, light settings) on 16 vCPUs, summing to 23 s.", "Our DFT code, r²SCAN relaxation, 2 runs (8 atoms): 9 s (100 k-points, 4 steps) and 16 s (240 k-points, 6 steps) on 16 vCPUs.", "Our DFT code, r²SCAN single point with band energies (8 atoms, 240 k-points, bands at 341 k-points): 18 s on 16 vCPUs (Intel Xeon).", "Our DFT code, r²SCAN single point with density of states (8 atoms, 120 k-points, 960-point k-mesh for the density of states): 7 s on 16 vCPUs (AMD EPYC).", "Our DFT code, r²SCAN+SOC single point with density of states (8 atoms, 120 k-points, 960-point k-mesh for the density of states): 78 s on 16 vCPUs (Intel Xeon).", "Together these used 47 vCPU-minutes."]}}